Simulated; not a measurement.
{"material": "Rh(111) on ZnF₂(100) (rutile structure)", "family": "metal films on oxides and halides", "design": {"metal": "Rh(111)", "substrate": "ZnF2(100)"}, "interface": "Rh(111) on ZnF₂(100) (rutile structure)", "metal_structure": "fcc", "model": "A clean film on a clean face, at 0 K. It is strained to a common cell with at least six of its atoms to a layer, and never to a smaller one or a multiple of that, even where the two lattices match, so it usually meets the face at many different sites. The work of adhesion is the work to part them, or twice the metal's surface energy if that is less. The contact angle follows from it by the Young–Dupré equation.", "method": "r²SCAN+rVV10 with PAW at 450 eV, in the DFT code. The learned potential PET-MAD searched for the face's reconstruction and the film's placing, and DFT relaxed the lowest that it found, with the ceramic's lower half held and the film's outer layers rigid. There is no dipole correction. Each material's crystal and surface energy, and an insulator's band edges, were calculated once beforehand, and aren't among this design's timed runs.", "check_against_measurements": {"summary": "The work of adhesion was compared with published wetting, mostly read at second hand (Harding 1970, Ogino 1973, Li 1992, Gladkikh 2015, and others). Nearly all is of liquid drops, whose works were divided by 0.78, the median ratio of the liquids' measured tensions to the calculated surface energies. On 46 pairs, changes were 0.73 J/m² off, against 0.84 for predicting none, but changes of substrate alone were no better than predicting none, and Fe, Co and Ni on silica came out about 1 J/m² too low. So the least change is supported only for a change of metal. A single contact angle, fitted to all pairs, does better, at 0.60. Pairs that reacted in the laboratory were left out, though some are allowed here, such as Ti on MgO. The angle was not scored, and the height and the barrier are unchecked. Three pairs that were found later, on Y₂O₃ and BaTiO₃, were missed by 0.4 to 0.6 J/m², and leave those figures nearly as they are. Only 16 of the listed crystals were compared, so the rest are unchecked, as are films of Sb, Bi and compounds.", "properties": {"work of adhesion": {"bar": "missed, with an error in a change of 0.73 J/m² where at most 0.45 was allowed, and 73% of signs right where 80% were needed", "least_change_taken_as_resolved": "0.8 J/m²"}}, "failed": {"a work of adhesion's change between two substrates": "an error in a change of 0.68 J/m², against a bar of 0.45 and 0.60 for predicting no change"}}, "work_of_adhesion_J_per_m2": 0.76, "work_to_part_J_per_m2": 0.76, "work_to_part_before_sides_relax_J_per_m2": 1.52, "work_to_part_by_PET_MAD_J_per_m2": 0.35, "given_back_as_sides_relax_J_per_m2": {"film": 0.01, "ceramic": 0.74}, "contact_angle_degrees": 136, "metal_surface_energy_J_per_m2": 2.67, "ceramic_surface_energy_mean_of_both_faces_J_per_m2": 0.8, "first_layer_above_highest_ceramic_atom_angstrom": 2.02, "first_layer_to_nearest_ceramic_atom": {"Rh–F": {"least_angstrom": 2.12, "mean_angstrom": 2.74, "film_atoms": 14, "film_atoms_near_the_least": 6, "near_means_within_angstrom": 0.35}, "Rh–Zn": {"least_angstrom": 2.74, "mean_angstrom": 2.99, "film_atoms": 14, "film_atoms_near_the_least": 10, "near_means_within_angstrom": 0.35}}, "in_the_top_angstrom_of_a_cell_of_the_bare_face": "1 F and 1 Zn", "area_angstrom2": 87.6, "film_principal_strains": [0.0093, -0.0021], "angle_as_laid_between_film_shortest_in_plane_bond_and_face_shortest_repeat_degrees": 0.0, "k_mesh": [5, 2, 1], "electron_barrier_with_HSE06_edges_eV": 2.14, "ceramic_HSE06_gap_on_its_mesh_eV": 6.19, "barrier_range_over_the_middle_atoms_eV": 0.32, "barrier_definition": "The bulk's HSE06 conduction edge, lined up on the electrostatic potential at the slab's middle atoms, less the slab's r²SCAN+rVV10 Fermi level. The range is the span of those atoms' line-ups. That span is between single sites of a thin, relaxed slab, and isn't the mean's error. In 173 test designs the innermost atoms alone moved the mean by at most about 0.25 eV.", "bulk_HSE06_and_r2SCAN_edges_seconds_on_16_CPUs": 20, "crystals": ["ZnF₂ is indexed in P42/mnm, with a = 4.683 Å, c = 3.118 Å, as DFT relaxed it. It started from the Crystallography Open Database's entry 2103615, which PET-MAD relaxed first."], "structure_relaxed_by_PET_MAD": {"cell_angstrom": [[-4.683, 0.0, 0.0], [0.0, -18.71, 0.0], [0.0, 0.0, 28.298]], "elements": ["F", "F", "F", "F", "F", "F", "Zn", "Zn", "Zn", "Zn", "Zn", "Zn", "F", "F", "F", "F", "F", "F", "F", "F", "F", "F", "F", "F", "Zn", "Zn", "Zn", "Zn", "Zn", "Zn", "F", "F", "F", "F", "F", "F", "F", "F", "F", "F", "F", "F", "Zn", "Zn", "Zn", "Zn", "Zn", "Zn", "F", "F", "F", "F", "F", "F", "F", "F", "F", "F", "F", "F", "Zn", "Zn", "Zn", "Zn", "Zn", "Zn", "F", "F", "F", "F", "F", "F", "Rh", "Rh", "Rh", "Rh", "Rh", "Rh", "Rh", "Rh", "Rh", "Rh", "Rh", "Rh", "Rh", "Rh", "Rh", "Rh", "Rh", "Rh", "Rh", "Rh", "Rh", "Rh", "Rh", "Rh", "Rh", "Rh", "Rh", "Rh", "Rh", "Rh", "Rh", "Rh", "Rh", "Rh", "Rh", "Rh", "Rh", "Rh", "Rh", "Rh", "Rh", "Rh", "Rh", "Rh", "Rh", "Rh", "Rh", "Rh", "Rh", "Rh", "Rh", "Rh", "Rh", "Rh", "Rh", "Rh"], "positions_angstrom": [[-2.964, -15.595, 5.5], [-2.964, -12.477, 5.5], [-2.964, -9.359, 5.5], [-2.964, -6.24, 5.5], [-2.964, -3.122, 5.5], [-2.964, -0.004, 5.5], [-2.39, -14.036, 6.48], [-2.39, -10.918, 6.48], [-2.39, -7.799, 6.48], [-2.39, -4.681, 6.48], [-2.39, -1.563, 6.48], [-2.39, -17.154, 6.48], [-1.305, -15.593, 7.346], [-1.305, -12.475, 7.346], [-1.305, -9.356, 7.346], [-1.305, -6.238, 7.346], [-1.305, -3.12, 7.346], [-1.305, -0.001, 7.346], [-3.711, -14.034, 7.964], [-3.711, -10.915, 7.964], [-3.711, -7.797, 7.964], [-3.711, -4.678, 7.964], [-3.711, -1.56, 7.964], [-3.711, -17.152, 7.964], [-0.002, -15.592, 8.852], [-0.002, -12.474, 8.852], [-0.002, -9.356, 8.852], [-0.002, -6.237, 8.852], [-0.002, -3.119, 8.852], [-0.002, -0.0, 8.852], [-0.923, -14.033, 9.776], [-0.923, -10.914, 9.776], [-0.923, -7.796, 9.776], [-0.923, -4.678, 9.776], [-0.923, -1.559, 9.776], [-0.923, -17.151, 9.776], [-3.279, -15.595, 10.418], [-3.342, -12.495, 10.418], [-3.327, -9.342, 10.391], [-3.318, -6.238, 10.395], [-3.331, -3.132, 10.391], [-3.339, 0.023, 10.418], [-2.321, -14.053, 11.281], [-2.339, -10.902, 11.178], [-2.308, -7.787, 11.211], [-2.311, -4.687, 11.208], [-2.341, -1.568, 11.176], [-2.313, -17.132, 11.287], [-1.366, -15.592, 12.288], [-1.322, -12.446, 11.985], [-1.292, -9.343, 12.008], [-1.275, -6.236, 12.019], [-1.296, -3.13, 12.002], [-1.317, -0.032, 11.99], [-3.727, -14.064, 12.892], [-3.621, -10.888, 12.828], [-3.625, -7.784, 12.832], [-3.624, -4.694, 12.83], [-3.625, -1.586, 12.83], [-3.732, -17.12, 12.892], [-0.069, -15.595, 13.887], [-0.011, -12.41, 13.494], [-0.002, -9.306, 13.564], [-0.001, -6.238, 13.592], [-0.004, -3.169, 13.555], [-0.011, -0.066, 13.509], [-1.322, -13.653, 14.264], [-1.172, -10.786, 14.18], [-1.21, -7.758, 14.163], [-1.206, -4.714, 14.162], [-1.179, -1.699, 14.181], [-1.332, -17.532, 14.262], [-3.657, -3.544, 16.267], [-1.308, -2.192, 16.3], [-3.661, -6.23, 16.261], [-1.317, -4.886, 16.3], [-3.658, -8.916, 16.266], [-1.316, -7.578, 16.302], [-3.65, -11.595, 16.286], [-1.307, -10.271, 16.299], [-3.648, -14.267, 16.283], [-1.296, -12.952, 16.322], [-3.648, -16.904, 16.279], [-1.278, -15.586, 16.339], [-3.65, -19.575, 16.282], [-1.297, -18.221, 16.321], [-0.515, -3.539, 18.434], [-2.854, -2.222, 18.451], [-0.515, -6.229, 18.433], [-2.852, -4.894, 18.453], [-0.515, -8.919, 18.434], [-2.852, -7.565, 18.453], [-0.519, -11.601, 18.435], [-2.853, -10.238, 18.451], [-0.504, -14.258, 18.47], [-2.854, -12.912, 18.458], [-0.504, -16.912, 18.47], [-2.862, -15.586, 18.472], [-0.519, -19.568, 18.434], [-2.854, -18.258, 18.457], [-2.069, -3.557, 20.611], [0.273, -2.22, 20.611], [-2.069, -6.23, 20.611], [0.273, -4.893, 20.611], [-2.069, -8.903, 20.611], [0.273, -7.566, 20.611], [-2.069, -11.576, 20.611], [0.273, -10.239, 20.611], [-2.069, -14.248, 20.611], [0.273, -12.912, 20.611], [-2.069, -16.921, 20.611], [0.273, -15.585, 20.611], [-2.069, -19.594, 20.611], [0.273, -18.258, 20.611], [-3.63, -3.557, 22.798], [-1.288, -2.22, 22.798], [-3.63, -6.23, 22.798], [-1.288, -4.893, 22.798], [-3.63, -8.903, 22.798], [-1.288, -7.566, 22.798], [-3.63, -11.576, 22.798], [-1.288, -10.239, 22.798], [-3.63, -14.248, 22.798], [-1.288, -12.912, 22.798], [-3.63, -16.921, 22.798], [-1.288, -15.585, 22.798], [-3.63, -19.594, 22.798], [-1.288, -18.258, 22.798]]}, "structure_relaxed_by_DFT": {"cell_angstrom": [[-4.683, 0.0, 0.0], [0.0, -18.71, 0.0], [0.0, 0.0, 28.298]], "elements": ["F", "F", "F", "F", "F", "F", "Zn", "Zn", "Zn", "Zn", "Zn", "Zn", "F", "F", "F", "F", "F", "F", "F", "F", "F", "F", "F", "F", "Zn", "Zn", "Zn", "Zn", "Zn", "Zn", "F", "F", "F", "F", "F", "F", "F", "F", "F", "F", "F", "F", "Zn", "Zn", "Zn", "Zn", "Zn", "Zn", "F", "F", "F", "F", "F", "F", "F", "F", "F", "F", "F", "F", "Zn", "Zn", "Zn", "Zn", "Zn", "Zn", "F", "F", "F", "F", "F", "F", "Rh", "Rh", "Rh", "Rh", "Rh", "Rh", "Rh", "Rh", "Rh", "Rh", "Rh", "Rh", "Rh", "Rh", "Rh", "Rh", "Rh", "Rh", "Rh", "Rh", "Rh", "Rh", "Rh", "Rh", "Rh", "Rh", "Rh", "Rh", "Rh", "Rh", "Rh", "Rh", "Rh", "Rh", "Rh", "Rh", "Rh", "Rh", "Rh", "Rh", "Rh", "Rh", "Rh", "Rh", "Rh", "Rh", "Rh", "Rh", "Rh", "Rh", "Rh", "Rh", "Rh", "Rh", "Rh", "Rh"], "positions_angstrom": [[-2.964, -15.595, 5.5], [-2.964, -12.477, 5.5], [-2.964, -9.359, 5.5], [-2.964, -6.24, 5.5], [-2.964, -3.122, 5.5], [-2.964, -0.004, 5.5], [-2.39, -14.036, 6.48], [-2.39, -10.918, 6.48], [-2.39, -7.799, 6.48], [-2.39, -4.681, 6.48], [-2.39, -1.563, 6.48], [-2.39, -17.154, 6.48], [-1.305, -15.593, 7.346], [-1.305, -12.475, 7.346], [-1.305, -9.356, 7.346], [-1.305, -6.238, 7.346], [-1.305, -3.12, 7.346], [-1.305, -0.001, 7.346], [-3.711, -14.034, 7.964], [-3.711, -10.915, 7.964], [-3.711, -7.797, 7.964], [-3.711, -4.678, 7.964], [-3.711, -1.56, 7.964], [-3.711, -17.152, 7.964], [-0.002, -15.592, 8.852], [-0.002, -12.474, 8.852], [-0.002, -9.356, 8.852], [-0.002, -6.237, 8.852], [-0.002, -3.119, 8.852], [-0.002, -0.0, 8.852], [-0.923, -14.033, 9.776], [-0.923, -10.914, 9.776], [-0.923, -7.796, 9.776], [-0.923, -4.678, 9.776], [-0.923, -1.559, 9.776], [-0.923, -17.151, 9.776], [-3.26, -15.592, 10.369], [-3.31, -12.494, 10.363], [-3.304, -9.352, 10.332], [-3.299, -6.24, 10.329], [-3.306, -3.125, 10.332], [-3.31, 0.019, 10.362], [-2.315, -14.048, 11.302], [-2.334, -10.905, 11.206], [-2.318, -7.791, 11.222], [-2.319, -4.687, 11.22], [-2.335, -1.57, 11.204], [-2.314, -17.137, 11.302], [-1.346, -15.593, 12.237], [-1.29, -12.444, 11.964], [-1.287, -9.342, 11.978], [-1.278, -6.238, 11.975], [-1.289, -3.134, 11.975], [-1.29, -0.033, 11.963], [-3.733, -14.049, 12.826], [-3.652, -10.884, 12.776], [-3.663, -7.784, 12.754], [-3.661, -4.695, 12.754], [-3.65, -1.594, 12.772], [-3.732, -17.138, 12.823], [-0.017, -15.594, 13.854], [0.0, -12.407, 13.534], [-0.002, -9.301, 13.577], [0.002, -6.239, 13.582], [-0.002, -3.175, 13.567], [0.003, -0.069, 13.532], [-1.355, -13.676, 14.193], [-1.231, -10.787, 14.118], [-1.261, -7.752, 14.088], [-1.256, -4.721, 14.088], [-1.224, -1.689, 14.117], [-1.351, -17.509, 14.19], [-3.687, -3.541, 16.214], [-1.346, -2.187, 16.205], [-3.693, -6.231, 16.21], [-1.354, -4.882, 16.203], [-3.687, -8.92, 16.212], [-1.354, -7.578, 16.202], [-3.678, -11.597, 16.215], [-1.346, -10.273, 16.205], [-3.672, -14.26, 16.206], [-1.338, -12.956, 16.224], [-3.671, -16.91, 16.205], [-1.338, -15.586, 16.258], [-3.678, -19.575, 16.216], [-1.339, -18.215, 16.223], [-0.542, -3.546, 18.353], [-2.872, -2.222, 18.372], [-0.542, -6.231, 18.349], [-2.872, -4.895, 18.37], [-0.543, -8.916, 18.352], [-2.872, -7.566, 18.371], [-0.542, -11.593, 18.36], [-2.873, -10.238, 18.372], [-0.531, -14.254, 18.393], [-2.878, -12.912, 18.372], [-0.531, -16.916, 18.393], [-2.878, -15.586, 18.39], [-0.541, -19.578, 18.361], [-2.878, -18.259, 18.371], [-2.09, -3.557, 20.519], [0.252, -2.221, 20.519], [-2.09, -6.23, 20.519], [0.252, -4.894, 20.519], [-2.09, -8.903, 20.519], [0.252, -7.566, 20.519], [-2.09, -11.576, 20.519], [0.252, -10.239, 20.519], [-2.09, -14.249, 20.519], [0.252, -12.912, 20.519], [-2.09, -16.922, 20.519], [0.252, -15.585, 20.519], [-2.09, -19.594, 20.519], [0.252, -18.258, 20.519], [-3.65, -3.557, 22.706], [-1.309, -2.221, 22.706], [-3.65, -6.23, 22.706], [-1.309, -4.894, 22.706], [-3.65, -8.903, 22.706], [-1.309, -7.566, 22.706], [-3.65, -11.576, 22.706], [-1.309, -10.239, 22.706], [-3.65, -14.249, 22.706], [-1.309, -12.912, 22.706], [-3.65, -16.922, 22.706], [-1.309, -15.585, 22.706], [-3.65, -19.594, 22.706], [-1.309, -18.258, 22.706]]}, "run_times": ["search of a film's placings with PET-MAD (128 atoms): 140 s on 16 vCPUs (AMD EPYC).", "r²SCAN+rVV10 relaxation of a slab, 5 runs (56 to 128 atoms): 38 to 476 s each on 16 vCPUs (AMD EPYC, Intel Xeon).", "r²SCAN+rVV10 levels of a slab (128 atoms): 141 s on 16 vCPUs (AMD EPYC)."]}